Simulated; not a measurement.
{"formula": "LiLa4CuO8", "space_group": "Cmmm", "property": "lattice thermal conductivity", "of": {"temperature_K": 300}, "method": {"name": "the phonons' Boltzmann equation with three-phonon, four-phonon and isotope scattering, and wave-like tunnelling between branches, on forces from r²SCAN", "program": "The DFT code, phono3py 4.13 and FourPhonon 1.3, with our own scripts for the force constants", "known_error": "In our tests near 300 K, some in PBEsol, crystals that were too anharmonic for this method or had imaginary modes came out at 0.3 to 4 times the measured value."}, "notes": ["An element's sites are numbered in the order in which the structure lists them.", "Wavevectors q are in the reciprocal axes of the conventional cell. After ≡ comes the shortest equivalent one.", "The remaining notes are on the crystal's structure and ground state.", "In our tests on oxides and fluorides of Cu or Ag that is beyond divalent, the gap in r²SCAN was typically 45 to 65% narrower than HSE06's, which may itself be too wide."], "caution": "Some of these results are doubtful; see the notes after them.", "structure": {"cell": {"a": 5.267, "b": 13.195, "c": 5.259}, "sites": [["Li", "2a", 0, 0, 0], ["La", "4i", 0, 0.3609, 0], ["La", "4j", 0, 0.1377, 0.5], ["Cu", "2c", 0.5, 0, 0.5], ["O", "4i", 0, 0.1785, 0], ["O", "4j", 0, 0.3149, 0.5], ["O", "8o", 0.2578, 0, 0.2561]], "relaxed_in": "r²SCAN", "starting_structure": "a measured one from the Crystallography Open Database"}, "values": {"conductivity_W_per_m_K": null}, "ground_state": {"method": "r²SCAN", "program": "dft", "energy_above_hull_meV_per_atom": 0, "magnetic_order": "none"}, "notes_on_the_results": {"notes": ["The conductivity isn't settled, since at 300 K the calculated widths of its phonons are on average 12.5% of their frequencies, and we trust this perturbation theory only up to 8%. Without four-phonon scattering, whose calculated rates are unsure once they are so high, the mean width would be 4.1%. The fitted force constants give no imaginary phonon.", "The solution itself came to 1.87 W/(m K), as a mean over directions. That and the figures below may be far off, and count as no values. In our tests, crystals that were too anharmonic mostly came out at 0.4 to 0.9 times their measured conductivities, but CuI at 4 times. The force constants were fitted to the forces in 100 randomly displaced supercells, with Born charges found by perturbation theory with r²SCAN.", "By direction, the solution came to 1.83 W/(m K) along a, 1.99 along b and 1.79 along c.", "The heat capacity is 2.63 MJ/(m³ K). In displacements as large as classical thermal motion's, the cubic forces are 14% of the harmonic ones. The strongest bonds set that figure, which says little of a loosely held atom. Over all the modes, most of which carry little heat, the phonons' widths are on average 12.5% of their frequencies, and would be 4.1% without four-phonon scattering. Four-phonon collisions make 35% of the scattering of those that carry the heat.", "Half of the heat is carried by phonons below 114 cm⁻¹, and nine tenths below 470, in a spectrum that reaches 741. Half is carried by free paths of over 1.4 nm, in modes that hold 3.8% of the heat capacity. Half is carried by phonons that are faster than 2.8 km/s, and half by those that live longer than 0.61 ps. These medians follow whichever modes still carry the heat, so more scattering can raise them.", "By frequency, in steps of 100 cm⁻¹ from zero, the shares of the heat are 47, 13, 12, 13, 7 and 3%, with 5% above 600. By branch, counted from the lowest at each wavevector, the first 6 carry 12, 23, 7, 3, 1 and 2%, and the other 36 together 52%.", "These are the 8 modes with the largest shares of the heat on this mesh of 486 wavevectors, each with its number of equivalent wavevectors, its frequency, speed and lifetime, and their joint share: branch 2 at q = (0, 0, 1/9), ×2, 27 cm⁻¹, 3.7 km/s, 26 ps, 4.4%; branch 1 at q = (1/9, 0, 0), ×2, 23 cm⁻¹, 3.3 km/s, 30 ps, 4.1%; branch 2 at q = (1/9, 0, 0), ×2, 27 cm⁻¹, 3.7 km/s, 21 ps, 3.7%; branch 3 at q = (0, 1/3, 0), ×2, 54 cm⁻¹, 6.2 km/s, 5.3 ps, 3.4%; branch 2 at q = (1/9, 1/3, 1/9), ×8, 45 cm⁻¹, 3.2 km/s, 5.5 ps, 2.4%; branch 2 at q = (0, 1/3, 1/9), ×4, 37 cm⁻¹, 3.2 km/s, 9.0 ps, 2.3%; branch 2 at q = (0, 1/3, 0), ×2, 26 cm⁻¹, 2.9 km/s, 15 ps, 2.1%; branch 2 at q = (1/9, 0, 1/9), ×4, 32 cm⁻¹, 3.2 km/s, 5.1 ps, 1.2%. The modes nearest Γ also stand for the longer waves that the mesh misses, so their shares, and those of the lowest frequencies, depend on the mesh. The four-phonon rates are sampled at random, so the lifetime and share of a mode that is scattered mostly that way can be far off.", "It would be 63% higher without four-phonon scattering, 1% higher with one isotope of each element, and the same by relaxation times, which treat every collision as resisting the flow. Tunnelling between modes gives 33% of it, or 0.62 W/(m K), which is left out of the shares of the heat above. Our own correction for the longest sound waves, which phono3py's mesh samples poorly, gives 8% of the conductivity. In grains of 100 nm, whose walls scatter every phonon, it is 1.72 W/(m K), or 92% as much. That includes 0.62 W/(m K) of tunnelling, which was calculated again with the walls' scattering added to the modes' widths. Of the heat in those grains, tunnelling aside, half is carried below 155 cm⁻¹ and nine tenths below 480, and the lowest three branches carry 34%. With tunnelling, the conductivity within such a grain is 1.63 W/(m K) along a, 1.88 along b and 1.64 along c. Tunnelling isn't calculated again for the mean values without four-phonon scattering and with one isotope of each element, but is held at 0.62 W/(m K).", "By the fitted force constants, the lowest optical mode at Γ is 37 cm⁻¹, moving the atoms mostly along c, with 75% of its kinetic energy on O (42% on O2 and 22% on O1) and 25% on La (16% on La1); and the lowest mode of the waves that double the cell, at the zone-boundary point q = (1, 0, 0) ≡ (0, 1, 0), is 48 cm⁻¹, moving the atoms mostly along a, with 75% of its kinetic energy on O (52% on O2 and 12% on O1) and 25% on La (18% on La1). Under 40 cm⁻¹ the fit can be off by tens of cm⁻¹, and can hide a weak instability. A mode can be low because its atoms are heavy, so these shares needn't show which atom is held most loosely.", "At 300 K its phonons are strongly damped. Heat then also shifts their frequencies, which is left out, and can change the value by a third or more.", "In its harmonic spectrum, by frozen waves, a mode at Γ or on the zone's boundary is too soft, beside the calculation's noise, to be sure of its frequency or that it's real.", "The remaining notes are on the crystal's structure and ground state.", "Learned potentials relaxed some other structures of this formula and put them higher, and DFT didn't calculate them, so one may still be lower."]}, "run_times": {"this_property": ["Drawing of randomly displaced supercells: 3 s on 4 vCPUs (Intel Xeon).", "r²SCAN single point, 100 runs: from 8 s (56 atoms, 2×2×2 k-mesh) to 30 s (70 atoms, 18 k-points) on 16 vCPUs (AMD EPYC), summing to 26 min.", "r²SCAN single point, 4 runs (42 atoms, 12 k-points): 19 to 25 s each on 4 vCPUs (AMD EPYC), summing to 84 s.", "r²SCAN DFPT permittivity and Born charges with their ground state (14 atoms, 120 k-points, further k-points of its own for the field's response): 33 s on 16 vCPUs (AMD EPYC).", "phono3py and FourPhonon, phonon Boltzmann transport with three-phonon scattering and randomly sampled four-phonon processes, after a fit of force constants to given forces (14 atoms, 486 three-phonon q-points): 3.7 min on 16 vCPUs (AMD EPYC).", "Together these used 8.2 vCPU-hours."]}}